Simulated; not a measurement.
{"formula": "CaHfN2", "space_group": "R-3m", "property": "phonon spectrum", "method": {"name": "harmonic phonons by finite displacements in r²SCAN", "program": "The DFT code for the forces and phonopy 4.13 for the interpolation, with our own scripts for the force constants and sums", "known_error": "In our tests of r²SCAN on insulators without moments, the highest optical frequency at Γ, without any longitudinal shift, was typically 1.3% from the measured one (91 crystals) and the entropy at 298 K 1.2% (62), with nine in ten within about 6 and 4%, but one soft polar mode was 30% too low."}, "notes": ["The force constants are from frozen waves at 8 distinct wavevectors, on a superlattice that is at least 13 Å across.", "The LO–TO splitting is from Born charges and ε∞ found by perturbation theory with r²SCAN.", "The sums over the modes are given whether or not the crystal survives to each temperature, and leave out anharmonicity and thermal expansion.", "An instability between the calculated wavevectors could be missed, as could a weak one to a uniform strain.", "The Debye temperature is that of a Debye spectrum with the same mean frequency, and can lie far from the usual one, which rests on the sound waves.", "The dispersion's lines are in the reciprocal axes of the conventional cell, and run from Γ up to the wave that doubles the primitive cell. A point with * is interpolated, which is least sure for the lowest branches, and can make a real mode imaginary. At ζ = 0 the longitudinal modes have their shift for that direction.", "Wavevectors q are in the reciprocal axes of the conventional cell.", "The values leave out spin–orbit coupling."], "values": {"has_imaginary_modes": false, "highest_frequency_cm-1": 650, "optical_frequencies_at_gamma_cm-1": [129, 129, 253, 253, 294, 372, 459, 459, 633], "frequencies_at_zone_boundary_cm-1": {"q = (0, 0, 3/2)": [63, 63, 146, 164, 164, 258, 258, 314, 453, 453, 602, 650], "q = (0, 1/2, 1)": [88, 107, 194, 210, 265, 341, 372, 376, 440, 447, 524, 640], "q = (1/2, 0, 1/2)": [95, 124, 210, 225, 251, 323, 381, 435, 451, 460, 524, 620]}, "dispersion_cm-1": {"(ζ, 0, 0)": {"ζ = 0": [0, 0, 0, 129, 160, 253, 294, 372, 459, 459, 614, 633], "ζ = 3/8*": [89, 115, 204, 207, 266, 304, 363, 407, 442, 503, 514, 631], "ζ = 3/4": [85, 122, 151, 179, 255, 287, 325, 347, 452, 455, 581, 624], "ζ = 9/8*": [66, 95, 125, 171, 193, 281, 294, 352, 430, 448, 608, 633], "ζ = 3/2": [88, 107, 194, 210, 265, 341, 372, 376, 440, 447, 524, 640]}, "(ζ, ζ, 0)": {"ζ = 0": [0, 0, 0, 129, 160, 253, 294, 372, 459, 459, 614, 633], "ζ = 1/6*": [88, 118, 171, 202, 261, 285, 362, 370, 454, 495, 550, 628], "ζ = 1/4": [108, 153, 197, 245, 254, 299, 404, 427, 483, 487, 495, 619], "ζ = 1/3*": [113, 177, 183, 250, 287, 289, 427, 438, 441, 496, 522, 612], "ζ = 1/2": [88, 107, 194, 210, 265, 341, 372, 376, 440, 447, 524, 640]}, "(0, 0, ζ)": {"ζ = 0": [0, 0, 0, 129, 129, 253, 253, 351, 459, 459, 612, 633], "ζ = 3/8*": [29, 29, 53, 133, 133, 254, 254, 346, 458, 458, 611, 636], "ζ = 3/4*": [50, 50, 99, 145, 145, 255, 255, 333, 457, 457, 607, 642], "ζ = 9/8*": [60, 60, 133, 158, 158, 257, 257, 320, 454, 454, 603, 648], "ζ = 3/2": [63, 63, 146, 164, 164, 258, 258, 314, 453, 453, 602, 650]}}, "density_of_states": {"bin_width_cm-1": 40, "percent_of_modes": [0, 2, 10, 7, 8, 6, 9, 8, 5, 7, 7, 12, 4, 4, 2, 9, 0]}, "mean_frequency_cm-1": 333, "mean_frequency_by_element_cm-1": {"Ca": 252, "Hf": 145, "N": 468}, "debye_temperature_of_the_mean_frequency_K": 639, "widest_gap_cm-1": 0, "zero_point_energy_meV_per_atom": 61.9, "vibrational_free_energy_meV_per_atom": {"50 K": 62, "100 K": 60, "200 K": 51, "298 K": 35, "600 K": -54, "1000 K": -227}, "vibrational_entropy_J_per_K_mol_atoms": {"50 K": 1.1, "100 K": 4.6, "200 K": 12.7, "298 K": 19.9, "600 K": 35.2, "1000 K": 47.4}, "isochoric_heat_capacity_J_per_K_mol_atoms": {"50 K": 2.7, "100 K": 7.9, "200 K": 15.8, "298 K": 19.7, "600 K": 23.4, "1000 K": 24.4}, "isochoric_specific_heat_at_298_K_J_per_g_K": 0.32, "mean_on_site_force_constant_N_per_m": {"Ca": 159, "Hf": 276, "N": 189}, "rms_displacement_along_one_axis_at_298_K_Å": {"Ca": 0.064, "Hf": 0.056, "N": 0.064}, "rms_displacement_along_one_axis_at_0_K_Å": {"Ca": 0.043, "Hf": 0.028, "N": 0.053}, "rms_displacement_by_axis_at_298_K_Å": {"Ca": {"c": 0.063, "perpendicular to c": 0.064}, "Hf": {"c": 0.056, "perpendicular to c": 0.056}, "N": {"c": 0.063, "perpendicular to c": 0.064}}}, "structure": {"cell": {"a": 3.279, "c": 16.746}, "sites": [["Ca", "3a", 0, 0, 0], ["Hf", "3b", 0, 0, 0.5], ["N", "6c", 0, 0, 0.2376]], "relaxed_in": "r²SCAN", "starting_structure": "a calculated one from the Materials Project"}, "ground_state": {"method": "r²SCAN", "program": "dft", "energy_above_hull_meV_per_atom": 0, "magnetic_order": "none"}, "notes_on_the_results": {"notes": ["The optical frequencies at Γ are without the shift of the longitudinal modes, which takes none above the highest.", "The zone's boundary is listed only where a wave doubles the cell. The softest mode there has 98% of its kinetic energy on Hf, and moves the atoms mostly perpendicular to c. Hf moves furthest.", "The spectrum has no gap wider than 6 cm⁻¹.", "The remaining notes are on the crystal's structure and ground state.", "At its size, the gap in r²SCAN is typically 20 to 40% too narrow, by our tests, and can be under half the real one."]}, "run_times": {"this_property": ["r²SCAN single point, 7 runs (4 atoms, 1,600 k-points): 18 to 69 s each on 4 vCPUs (AMD EPYC), summing to 5.8 min.", "r²SCAN single point, 27 runs: from 19 s (8 atoms, 800 k-points) to 59 s (16 atoms, 400 k-points) on 16 vCPUs, summing to 16 min.", "r²SCAN DFPT permittivity and Born charges with their ground state (4 atoms, 256 k-points, 864-point k-mesh for the density and further k-points of its own for the field's response): 62 s on 4 vCPUs (AMD EPYC).", "phonopy, phonon spectrum and thermal properties from given force constants (4 atoms): 2 s on 4 vCPUs (Intel Xeon).", "phonopy, phonon density of states from given force constants (4 atoms): 1 s on 4 vCPUs (Intel Xeon).", "phonopy, phonon dispersion from given force constants (4 atoms): 1 s on 4 vCPUs (Intel Xeon).", "Together these used 4.8 vCPU-hours."]}}